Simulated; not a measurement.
{"formula": "MgMo6S8", "space_group": "R-3", "property": "relaxed structure and formation energy", "method": {"name": "r²SCAN", "program": "dft", "known_error": "On compounds other than oxides and halides in our tests, it missed measured formation enthalpies by 0.06 eV per atom and volumes by 1.6% on average. Its competing phases and elements may have used any of our builds. Put on one zero, their energies agreed within 0.13 meV per atom in nine of ten, but about one magnetic run in fifty ended in another state."}, "notes": ["A learned potential took the relaxation's first steps, and DFT finished it. No distortion of lower symmetry was looked for, except any that an order of spins or orbitals brings, so the crystal may be unstable against one.", "The hull is built from a list of measured and predicted phases of these elements, in the same method. Most of those were relaxed by a learned potential and then loosely by DFT, which in a few left the potential's cell as it was.", "In our tests the cohesive energies of 22 transition metals missed by 0.4 eV per atom on average, and a compound carries its elements' errors in proportion.", "The states at the Fermi level are averaged over about 0.1 eV.", "A label such as S1 counts that element's sites, in the structure's order.", "The formation energy is relative to hcp Mg, bcc Mo and orthorhombic S₈."], "values": {"formation_energy_eV_per_atom": -0.885, "energy_above_hull_meV_per_atom": 31, "cohesive_energy_eV_per_atom": 4.83, "band_gap_eV": 0.0, "states_at_fermi_level_per_eV_per_atom": 0.61, "unenhanced_sommerfeld_coefficient_mJ_per_K2_per_mol_of_atoms": 1.43, "density_g_per_cm3": 5.2, "volume_Å3_per_atom": 18.23, "magnetic_order": "none", "dimensions_of_bonding": 3, "is_polar": false, "nearest_neighbours_Å": {"Mg–S": 2.42, "Mo–S": 2.42}, "neighbours": {"Mg": "8 S (2 at 2.42 and 6 at 3.14 Å, the nearest two 180° apart) [distorted MgS₈ cube]", "Mo": "5 S at 2.42 to 2.54 Å and 5 Mo (2 at 2.66, 2 at 2.71 and 1 at 3.22 Å)", "S1": "1 Mg at 2.42 Å and 3 Mo at 2.42 Å", "S2": "4 Mo at 2.44 to 2.54 Å and 1 Mg at 3.14 Å"}, "lowest_mixture_of_other_formulas": [{"formula": "MgMo3S4", "space_group": "P-1", "share_of_atoms": 0.533, "formation_energy_eV_per_atom": -0.985, "structure_is_from": "Alexandria"}, {"formula": "MoS2", "space_group": "P6_3/mmc", "share_of_atoms": 0.4, "formation_energy_eV_per_atom": -0.977, "structure_is_from": "the Materials Project"}, {"formula": "Mo", "share_of_atoms": 0.067}], "energy_above_that_mixture_meV_per_atom": 31}, "measured": ["Measured: band gap 0 eV (Chevrel, a metal, no gap)."], "structure": {"cell": {"a": 9.354, "c": 10.824}, "sites": [["Mg", "3a", 0, 0, 0], ["Mo", "18f", 0.0171, 0.1723, 0.3969], ["S", "6c", 0, 0, 0.2237], ["S", "18f", 0.011, 0.3834, 0.2532]], "relaxed_in": "r²SCAN", "before_relaxation": {"source": "a guess, made by putting other elements into another crystal's structure, and relaxing or resizing it with learned potentials", "space_group": "R-3", "cell": {"a": 9.374, "c": 10.821}, "sites": [["Mg", "3a", 0, 0, 0], ["Mo", "18f", 0.0167, 0.1715, 0.3976], ["S", "6c", 0, 0, 0.2239], ["S", "18f", 0.0092, 0.3843, 0.2545]]}}, "notes_on_the_results": {"notes": ["Through its 8 S, Mg shares edges with 6 Mo, and corners with 18 Mo. Through its 5 S, Mo shares edges with 1 Mg and 5 Mo, and corners with 3 Mg and 4 Mo (Mo–S–Mo 127 to 132°).", "Another structure of this formula, one from the Materials Project in space group P-1, lies 23 meV per atom below the crystal. That structure has a formation energy of −0.908 eV per atom and 18.6 Å³ per atom, and is listed with 30 atoms in its primitive cell. On its own mesh of k-points, that structure's gap is zero in r²SCAN.", "The relaxed crystal is itself among the listed phases, one built by analogy with a form of CaMo₆S₈.", "No lower state came from starting with parallel or opposed spins. The first, coarse run had moments, which died in the relaxation.", "Its Fermi level lies about 0.4 eV below a gap of about 1.1 eV, with 2 holes between them for every 15 atoms."]}, "run_times": {"relaxation_and_ground_state": ["The learned potential PET-MAD, first guess at the structure, which DFT may not use (15 atoms): 16 s on 4 vCPUs (Intel Xeon).", "r²SCAN single point, 2 runs (15 atoms): 12 s (128 k-points, light settings) and 16 s (54 k-points, spin-polarised) on 4 vCPUs (AMD EPYC).", "r²SCAN single point, 9 runs: from 7 s to 21 s (both of those: 15 atoms, 128 k-points, spin-polarised, light settings) on 16 vCPUs (AMD EPYC), summing to 98 s.", "r²SCAN relaxation, 2 runs (15 atoms, 128 k-points, spin-polarised, 6 steps): 18 to 19 s each on 16 vCPUs (AMD EPYC).", "r²SCAN single point with band energies (15 atoms, 196 k-points, bands at 148 k-points): 13 s on 16 vCPUs (AMD EPYC).", "Together these used 42 vCPU-minutes."]}}